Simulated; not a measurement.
{"formula": "Ca2TeF2", "space_group": "I4/mmm", "property": "electronic permittivity and Born charges", "method": {"name": "HSE06 perturbation theory, with the ions held, on the structure from r²SCAN", "program": "dft", "known_error": "In our tests of HSE06 on 19 crystals without moments, the electronic permittivity was typically 2% from the measured one, and at worst 35% too low."}, "notes": ["The indices and the reflectance, at normal incidence, hold well below the gap and above the vibrations, and the polarisability is by Clausius and Mossotti's relation. A single permittivity is a mean over directions, and the single index and the reflectance follow from the mean electronic permittivity. The principal indices are listed lowest first, and the birefringence is their spread.", "Tensors have x along a and y in the plane of a and b, and a Born tensor is that of the atom at its site's listed position, with a row for each direction of the field.", "The structure's stability wasn't tested in HSE06.", "The values leave out spin–orbit coupling.", "The remaining notes are on the crystal's structure and ground state.", "The gap in r²SCAN is typically 20 to 30% too narrow, by our tests."], "structure": {"cell": {"a": 3.957, "c": 12.455}, "sites": [["Ca", "4e", 0, 0, 0.351], ["Te", "2a", 0, 0, 0], ["F", "4d", 0, 0.5, 0.25]], "relaxed_in": "r²SCAN", "starting_structure": "a calculated one from the Alexandria database"}, "values": {"electronic_permittivity": 4.45, "refractive_index": 2.11, "principal_refractive_indices": [1.878, 2.217, 2.217], "birefringence": 0.339, "reflectance_below_the_gap": 0.127, "electronic_polarisability_Å3_per_formula_unit": 12.5, "electronic_permittivity_tensor": [[4.92, 0, 0], [0, 4.92, 0], [0, 0, 3.53]], "born_charges_e": [{"site": "Ca", "mean": 2.59, "tensor": [[2.58, 0, 0], [0, 2.58, 0], [0, 0, 2.61]]}, {"site": "Te", "mean": -2.15, "tensor": [[-2.52, 0, 0], [0, -2.52, 0], [0, 0, -1.39]]}, {"site": "F", "mean": -1.52, "tensor": [[-1.32, 0, 0], [0, -1.32, 0], [0, 0, -1.91]]}]}, "ground_state": {"method": "r²SCAN", "program": "dft", "energy_above_hull_meV_per_atom": 42, "magnetic_order": "none"}, "run_times": {"this_property": ["HSE06 single point (5 atoms, 75 k-points): 12 s on 16 vCPUs (Intel Xeon).", "HSE06 DFPT permittivity and Born charges with their ground state (5 atoms, 75 k-points, 144-point k-mesh for the field's response in a reduced basis, 1,512-point k-mesh for the sum of the electric susceptibility, 3×3×3 k-mesh for the exact exchange in that response): 8.4 min on 32 vCPUs (Intel Xeon).", "Together these used 4.5 vCPU-hours."]}}